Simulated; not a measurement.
{"formula": "TlAlI4", "space_group": "P2_1/c", "property": "band gap", "method": {"name": "HSE06, without phonons or spin–orbit coupling, but for the values that name the coupling", "program": "dft", "known_error": "In our tests on ten halides of Tl or Pb, HSE06 without spin–orbit coupling missed the measured gap by 0.3 eV on average, either way."}, "notes": ["HSE06's band edges were sought on its k-mesh, at points where the ground state's bands lie at or near their edges, and where its own levels pointed to a narrower gap. So a place that symmetry doesn't fix is usually taken from those bands, and is only rough.", "The change that spin–orbit coupling makes to the gap is from HSE06 made self-consistent with it.", "HSE06's band edges weren't searched for again with the coupling, so its gap with that may really be narrower.", "In our tests on five halides of Tl or Pb, HSE06's gap with the coupling was 0.4 to 1.0 eV narrower than the measured one.", "Coordinates of k are in the reciprocal axes of the conventional cell."], "caution": "The crystal's structure or ground state is in some doubt; see the notes after the results.", "values": {"band_gap_eV": 4.27, "gap_type": "indirect", "valence_top_at": "near k = (0, 0.25, 0)", "conduction_bottom_at": "near k = (0.3, 0, −0.04)", "least_direct_gap_eV": 4.35, "least_direct_gap_at": "near k = (0.32, 0, −0.06)", "band_gap_with_spin_orbit_eV": 3.65, "least_direct_gap_with_spin_orbit_eV": 3.74}, "structure": {"cell": {"a": 8.001, "b": 7.812, "c": 15.948, "beta": 96.38}, "sites": [["Tl", "4e", 0.2432, 0.008, 0.1399], ["Al", "4e", 0.2554, 0.1414, 0.8607], ["I", "4e", 0.0783, 0.2336, 0.4695], ["I", "4e", 0.0723, 0.1065, 0.7201], ["I", "4e", 0.3604, 0.6528, 0.4117], ["I", "4e", 0.4913, 0.1478, 0.3392]], "relaxed_in": "r²SCAN+rVV10", "starting_structure": "a calculated one from the Materials Project"}, "ground_state": {"method": "r²SCAN+rVV10", "program": "dft", "energy_above_hull_meV_per_atom": 0, "band_gap_eV": 3.78, "band_gap_with_spin_orbit_eV": 3.15, "magnetic_order": "none"}, "notes_on_the_results": {"notes": ["The remaining notes are on the crystal's structure and ground state.", "The ground state's band edges weren't searched for again with spin–orbit coupling, so its gap with that may be too wide."]}, "run_times": {"this_property": ["HSE06 single point with band energies, 2 runs (24 atoms): 28 s (4 k-points, bands at 4 k-points) and 41 s (9 k-points, bands at 10 k-points) on 32 vCPUs (AMD EPYC).", "HSE06+SOC single point with band energies (24 atoms, 4 k-points, bands at 4 k-points): 3.5 min on 32 vCPUs (AMD EPYC).", "Together these used 2.5 vCPU-hours."]}}